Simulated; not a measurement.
{"title": "On fluorinated monoclinic ZrO₂(-111), with 18.0 F per nm², AlCl(CH₃)₂ hands one CH₃ to one Zr atom, and leaves with one of the surface's halogen atoms", "sort": "barrier of a ligand exchange", "process": "A model of a step in thermal atomic layer etching. Materials and reagents are varied systematically, so this pair needn't be a known or workable etch.", "equation": "F* + AlCl(CH₃)₂ → CH₃* + AlFCl(CH₃)", "notation": "A star marks what is bound to the surface. Each gas is the one written molecule, though some would condense or form dimers, as those of Al and Ga do strongly.", "surface": "fluorinated monoclinic ZrO₂(-111), with 18.0 F per nm². The reacting atom is one of the top Zr atoms, chosen for its bonds to F. It starts with 5 F and 3 O as neighbours, of which 1 F is terminal. Only paths that hand the ligand to that atom were searched.", "series": [{"series": "On fluorides and fluorinated surfaces, AlCl(CH₃)₂ hands one CH₃ to a metal atom, and leaves with one of the surface's halogen atoms", "what_changes": "the surface", "here": "fluorinated monoclinic ZrO₂(-111), with 18.0 F per nm²"}, {"series": "On fluorinated monoclinic ZrO₂(-111), with 18.0 F per nm², a reagent hands one CH₃ to one Zr atom, and leaves with one of the surface's halogen atoms", "what_changes": "the reagent", "here": "AlCl(CH₃)₂"}, {"series": "On fluorinated monoclinic ZrO₂(-111), with 18.0 F per nm², a compound of Al hands one CH₃ to one Zr atom, and leaves with one of the surface's halogen atoms", "what_changes": "the ligands that stay", "here": "AlCl(CH₃)₂"}, {"series": "On fluorinated monoclinic ZrO₂(-111), with 18.0 F per nm², AlCl(CH₃)₂ hands one CH₃ after another to one Zr atom", "what_changes": "the number that the atom has already", "here": 0}], "method": {"slab": "The slab was cut from the bulk crystal, with 3 trilayers, of which the lowest is held. Some of the top layer's O were each exchanged for two F, at places that were sought with the learned potential PET-MAD and ranked in r²SCAN+rVV10. That layer is an oxyfluoride, with about a quarter of the F below the surface. Its back has the same ending, which is held too. For this record DFT relaxed all but the 48 held atoms of the slab's 132 (Zr₃₆O₄₈F₄₈), in a periodic cell of 11.97 by 12.18 Å at 114° (1.33 nm²) that is 27.5 Å high.", "dft": "Plane-wave PAW DFT, with a cutoff of 570 eV (around which the plane waves fade out), the Γ point alone, Gaussian smearing of 0.02 eV and a dipole correction. Each gas is one molecule in a box, at the same cutoff. Structures were converged on r²SCAN+rVV10's own forces, to 0.03 eV/Å unless a doubt says otherwise, by our optimiser, in which a learned potential only chooses the next point. Each energy is then a single point with a search for lower electronic states, magnetic ones included. The values in HSE06-D3(BJ), rev-vdW-DF2, RPBE and ωB97M-V are such single points on r²SCAN+rVV10's structures, and not those methods' own minima or saddles. RPBE has no dispersion term, so can put a state that dispersion binds, as it does a large adsorbed molecule, far too high.", "search": "Paths were searched with the potential PET-MAD (PET-MAD-S 1.6, learned from r²SCAN without spin), with D3(BJ) added. From 30 choices of reacting atoms it relaxed 259 poses with the bonds half made, tried to climb from 42 of them to saddles, and drove the bonds from 20 other starts, and found 29 paths, repeats included. The choices were of these sorts: Al goes to a terminal F of the same Zr atom; Al goes to a terminal F that isn't bonded to that Zr atom; Al goes to a bridging F of the same Zr atom; Al goes to a bridging F that isn't bonded to that Zr atom. 7 of the lowest paths were then tried in the DFT run that gave the path that was first chosen. Each saddle has a negative curvature in DFT, and was followed down on both sides. A lower path, or another reaction altogether, may exist. Any barrier between the gas and the path's start wasn't searched for in DFT. Where a path's products lie above its saddle, it was ranked mostly by their energy in the potential. The potential also searched for deeper bound states, from about 30 starts in which the ligand had already passed. In r²SCAN+rVV10, none had a rise to the products over 0.1 eV above the path's largest.", "zero_point_terms": "They are harmonic, from the vibrations of 14 atoms at and around the reacting bonds, with all the others held.", "warnings": "The optimiser's points go through the program's interface for dynamics, which can warn of a trajectory's energy whenever the search jumps to an unrelated structure. A real change of electronic state at a given structure shows against its single point, and is then listed as a doubt."}, "known_errors": ["This sort missed our check against the temperatures at which chlorosilanes begin to exchange Cl for F on fluoride powders, which tests only an order. Over 14 cases, the path's highest point over the free reagent in r²SCAN+rVV10 put 16 of 22 like pairs (73%) in the measured order, where the mark was 75% and chance gives 50%. No other reagent or sort of surface was tested. Si(CH₃)₄, which doesn't react, lay above SiCl₄ on 5 of the 5 fluorides that have both values, where the mark was 5 of 6. No single step's measured barrier was found.", "A search with twice the effort and another seed led DFT to a highest saddle or a product over 0.1 eV lower in 8 of 28 repeated cases (by up to 1.19 eV), and to another sort of outcome in 3. On bare oxides alone, it found a lower one in 4 of 7. A finer k-mesh changed 14 cases' energies by 0.003 eV on average (0.4% of their mean size), and by at most 0.01.", "Molecules and crystals passed our check of the changes between like cases, against measured or tabulated enthalpies, which include the vibrations that these energies lack. r²SCAN+rVV10's mean errors, with their shares of the enthalpies' mean size, were 0.17 eV (5%) for 19 sublimations of halides, 0.10 eV (9%) for 13 gaseous dimers and adducts, 0.31 eV (33%) for 9 gas reactions that each exchange two to four F for Cl (half of it from InF₃ alone) and 0.33 eV (35%) for 4 reactions that form gaseous acetylacetonates. In the first two groups its values mostly lie above the enthalpies. On r²SCAN+rVV10's structures the four shares were 4, 8, 50 and 52% in HSE06-D3(BJ); 11, 10, 39 and 46% in rev-vdW-DF2; 43, 42, 41 and 53% in RPBE; 4, 5, 35 and 24% in ωB97M-V.", "Energies are electronic ones, extrapolated to no smearing, with no zero-point, thermal or entropy terms and no spin–orbit coupling. They hold for this slab and coverage, and the slab's size wasn't varied for this case."], "doubts": ["Some of these results are doubtful; see the notes after them."], "reacting_bonds": {"site_and_mechanism": "Al goes to a bridging F that isn't bonded to that Zr atom", "bonds_to_form": ["C139–Zr112", "Al133–F126"], "bonds_to_break": ["Al133–C139"], "bonds_free_to_break_or_stay": ["F126–Zr105", "F126–Zr108"]}, "outcome": "One saddle was found on the path. The step's largest rise is from the adsorbed complex to the products apart. ", "values": [{"quantity": "barrier", "definition": "The energy of the saddle less that of the adsorbed complex. The path itself starts 0.98 eV above the latter, and no barrier between those two was calculated.", "eV": {"r²SCAN+rVV10": 1.11, "HSE06-D3(BJ)": 1.16, "rev-vdW-DF2": 1.11, "RPBE": 0.93, "ωB97M-V": 1.16}, "agreement": "The slab's 4 methods with dispersion span 0.05 eV, or 5% of r²SCAN+rVV10's value.", "zero_point_term_to_add_eV": {"r²SCAN+rVV10": 0.0}}, {"quantity": "saddle's energy from the gas", "definition": "The energy of the saddle less that of the reactants apart. It's negative where the saddle lies below the gas's level.", "eV": {"r²SCAN+rVV10": -0.34, "HSE06-D3(BJ)": -0.44, "rev-vdW-DF2": -0.08, "RPBE": 0.89, "ωB97M-V": -0.33}, "agreement": "The slab's 4 methods with dispersion agree on the sign, and span 0.36 eV, or 106% of r²SCAN+rVV10's value. RPBE, without dispersion, has the opposite sign to r²SCAN+rVV10.", "zero_point_term_to_add_eV": {"r²SCAN+rVV10": 0.05}}, {"quantity": "reverse barrier", "definition": "The energy of the saddle less that of the path's end.", "eV": {"r²SCAN+rVV10": 0.89, "HSE06-D3(BJ)": 1.01, "rev-vdW-DF2": 0.94, "RPBE": 1.15, "ωB97M-V": 0.88}, "agreement": "The slab's 4 methods with dispersion span 0.13 eV, or 15% of r²SCAN+rVV10's value.", "zero_point_term_to_add_eV": {"r²SCAN+rVV10": 0.0}}, {"quantity": "largest rise", "definition": "Each method's own largest rise from one state to a later one, between the reactants and the products, among the states that it calculated. In r²SCAN+rVV10 it's from the adsorbed complex to the products apart.", "eV": {"r²SCAN+rVV10": 1.83, "HSE06-D3(BJ)": 1.87, "rev-vdW-DF2": 1.55, "RPBE": 0.93, "ωB97M-V": 1.85}, "agreement": "The slab's 4 methods with dispersion span 0.32 eV, or 17% of r²SCAN+rVV10's value.", "zero_point_term_to_add_eV": {"r²SCAN+rVV10": -0.05}}, {"quantity": "adsorption energy", "definition": "The energy of the adsorbed complex less that of the reactants apart. It's negative where the gas binds. That state is a chemically bound adduct, with Al133–F129 formed. Only places near the reacting sites were searched.", "eV": {"r²SCAN+rVV10": -1.45, "HSE06-D3(BJ)": -1.6, "rev-vdW-DF2": -1.19, "RPBE": -0.04, "ωB97M-V": -1.49}, "agreement": "The slab's 4 methods with dispersion agree on the sign, and span 0.41 eV, or 28% of r²SCAN+rVV10's value. RPBE, without dispersion, has the same sign as r²SCAN+rVV10.", "zero_point_term_to_add_eV": {"r²SCAN+rVV10": 0.06}}, {"quantity": "reaction energy", "definition": "The energy of the products apart less that of the reactants apart. It's negative where the step releases energy. The surface after was relaxed from this path's end, and may not be in its lowest form.", "eV": {"r²SCAN+rVV10": 0.37, "HSE06-D3(BJ)": 0.27, "rev-vdW-DF2": 0.36, "RPBE": 0.46, "ωB97M-V": 0.36}, "agreement": "The slab's 4 methods with dispersion agree on the sign, and span 0.10 eV, or 27% of r²SCAN+rVV10's value. RPBE, without dispersion, has the same sign as r²SCAN+rVV10.", "zero_point_term_to_add_eV": {"r²SCAN+rVV10": 0.0}}, {"quantity": "reaction energy before anything leaves", "definition": "The energy of the path's end less that of the reactants apart.", "eV": {"r²SCAN+rVV10": -1.23, "HSE06-D3(BJ)": -1.45, "rev-vdW-DF2": -1.02, "RPBE": -0.25, "ωB97M-V": -1.21}, "agreement": "The slab's 4 methods with dispersion agree on the sign, and span 0.43 eV, or 35% of r²SCAN+rVV10's value. RPBE, without dispersion, has the same sign as r²SCAN+rVV10.", "zero_point_term_to_add_eV": {"r²SCAN+rVV10": 0.06}}, {"quantity": "desorption energy of what leaves", "definition": "The energy of the products apart less that of the path's end. It includes the surface's relaxation afterwards, and no barrier to it was searched for.", "eV": {"r²SCAN+rVV10": 1.61, "HSE06-D3(BJ)": 1.72, "rev-vdW-DF2": 1.38, "RPBE": 0.72, "ωB97M-V": 1.56}, "agreement": "The slab's 4 methods with dispersion agree on the sign, and span 0.34 eV, or 21% of r²SCAN+rVV10's value. RPBE, without dispersion, has the same sign as r²SCAN+rVV10.", "zero_point_term_to_add_eV": {"r²SCAN+rVV10": -0.05}}], "rate_constants": {"about": "log₁₀ of rates in s⁻¹ over one saddle at one site, by harmonic transition-state theory. Each takes its method's energies, and r²SCAN+rVV10's quantum vibrations of the atoms that the zero-point terms cover, with those under 50 cm⁻¹ raised to that. The spread is that of the methods with dispersion. It isn't the whole error, since tunnelling, other paths, anharmonic motion and the other atoms' entropy are left out. None is given where a barrier is too low for the theory, or from a molecule that the method binds by under 3kT. They haven't been checked against measurements, and aren't rates of growth or etching.", "tables": [{"of": "From the gas over the saddle. It's for a free site and an ideal gas at 1 Torr, and holds while adsorbed molecules mostly desorb again. None is given where they would mostly fill the site. The products lie above this saddle, so the whole step can be far slower.", "rates": [{"celsius": 250, "log10_per_second": {"r²SCAN+rVV10": null, "HSE06-D3(BJ)": null, "rev-vdW-DF2": -1.5, "RPBE": -10.8, "ωB97M-V": null}}, {"celsius": 350, "log10_per_second": {"r²SCAN+rVV10": 0.7, "HSE06-D3(BJ)": 1.5, "rev-vdW-DF2": -1.5, "RPBE": -9.3, "ωB97M-V": 0.6}, "spread_in_decades": 3.0}]}, {"of": "From the adsorbed complex over the saddle. The molecule can desorb instead, so this doesn't rank gases by how readily they react. The products lie above this saddle, so the whole step can be far slower.", "rates": [{"celsius": 150, "log10_per_second": {"r²SCAN+rVV10": -1.6, "HSE06-D3(BJ)": -2.2, "rev-vdW-DF2": -1.6, "RPBE": null, "ωB97M-V": -2.2}, "spread_in_decades": 0.6}, {"celsius": 250, "log10_per_second": {"r²SCAN+rVV10": 0.9, "HSE06-D3(BJ)": 0.5, "rev-vdW-DF2": 0.9, "RPBE": null, "ωB97M-V": 0.4}, "spread_in_decades": 0.5}, {"celsius": 350, "log10_per_second": {"r²SCAN+rVV10": 2.6, "HSE06-D3(BJ)": 2.2, "rev-vdW-DF2": 2.6, "RPBE": null, "ωB97M-V": 2.2}, "spread_in_decades": 0.4}]}, {"of": "Backwards from the path's end over the saddle. The molecule can desorb instead, so this doesn't rank gases by how readily they react.", "rates": [{"celsius": 150, "log10_per_second": {"r²SCAN+rVV10": 1.1, "HSE06-D3(BJ)": -0.3, "rev-vdW-DF2": 0.5, "RPBE": -1.9, "ωB97M-V": 1.2}, "spread_in_decades": 1.5}, {"celsius": 250, "log10_per_second": {"r²SCAN+rVV10": 3.1, "HSE06-D3(BJ)": 2.0, "rev-vdW-DF2": 2.7, "RPBE": 0.7, "ωB97M-V": 3.2}, "spread_in_decades": 1.2}, {"celsius": 350, "log10_per_second": {"r²SCAN+rVV10": 4.5, "HSE06-D3(BJ)": 3.5, "rev-vdW-DF2": 4.1, "RPBE": 2.5, "ωB97M-V": 4.6}, "spread_in_decades": 1.1}]}]}, "notes": ["The bond Al133–F126 is already made at the path's start, so the reagent is chemically bound there, and any barrier to that bond's forming is unknown."], "states": {"about": "All of these are r²SCAN+rVV10's, unless a key names another method. An atom's number is its place in the cell, and a bonded neighbour is any atom within about 1.3 times the sum of the covalent radii, which at a saddle can be a mere contact. Energies count from the surface before the step, with any arriving gas far away. An imaginary wavenumber is from DFT's curvature along a direction that the optimiser's model gave, so its size is a lower limit. Stiff vibrations are the harmonic ones above 1300 cm⁻¹, of the atoms around the reacting bonds alone. A slab's gap and edges are those of the whole thin slab at its k-points, surface states and underside included, so they aren't the material's own. Where a molecule has no bound empty level, its LUMO is a state of its box. The dipole is the whole cell's, and is positive where its positive end is on top.", "in_order": [{"state": "the surface before the step", "is": "a minimum", "lengths_Å": {"F126–Zr105": 2.01, "F126–Zr108": 2.37}, "bonded_neighbours_Å": {"Zr105": "O110 1.97, O84 1.99, O92 2.24, F126 2.01, F117 2.07, F96 2.16, F102 2.36", "Zr108": "F129 1.89, F123 2.05, F102 2.20, F96 2.29, F126 2.37, O111 2.16, O93 2.22, O81 2.45, O90 2.56", "Zr112": "F131 1.89, F102 2.20, F118 2.23, F121 2.33, F117 2.41, O109 2.03, O88 2.17, O86 2.19", "F126": "Zr105 2.01, Zr108 2.37"}, "bader_charges_e": {"Zr105": 2.74, "Zr108": 2.78, "Zr112": 2.78, "F126": -0.72}, "gap_eV": {"r²SCAN+rVV10": 4.72, "HSE06-D3(BJ)": 5.87}, "band_edges_from_the_vacuum_eV": {"r²SCAN+rVV10": {"highest_filled": -9.63, "lowest_empty": -4.91}, "HSE06-D3(BJ)": {"highest_filled": -10.51, "lowest_empty": -4.64}}, "dipole_e_Å": 0.02}, {"state": "the arriving gas", "is": "a molecule of AlC₂H₆Cl", "lengths_Å": {"Al133–C139": 1.94}, "bonded_neighbours_Å": {"Al133": "C139 1.94, C135 1.94, Cl134 2.11", "C139": "H140 1.09, H141 1.09, H142 1.09, Al133 1.94"}, "bader_charges_e": {"Al133": 2.36, "C139": -0.77}, "homo_lumo_gap_eV": {"r²SCAN+rVV10": 5.82, "HSE06-D3(BJ)": 6.49}}, {"state": "the adsorbed complex", "is": "a minimum off the path, the lowest that was found with the gas whole, which may lie at another site", "energy_eV": -1.45, "lengths_Å": {"Al133–C139": 1.93, "Al133–F129": 1.85, "Cl134–Zr104": 2.69}, "bonded_neighbours_Å": {"Zr104": "O111 1.97, O83 2.08, O93 2.35, F125 2.07, F116 2.07, F95 2.14, F101 2.42, Cl134 2.69", "F129": "Al133 1.85, Zr108 2.06", "Al133": "F129 1.85, C139 1.93, C135 1.94, Cl134 2.30", "Cl134": "Al133 2.30, Zr104 2.69", "C139": "H140 1.09, H142 1.09, H141 1.09, Al133 1.93"}, "bader_charges_e": {"Zr104": 2.74, "F129": -0.83, "Al133": 2.42, "Cl134": -0.76, "C139": -0.76, "sum over the atoms from the gas": 0.18}, "gap_eV": {"r²SCAN+rVV10": 1.97, "HSE06-D3(BJ)": 2.88}, "dipole_e_Å": 0.0, "other_bonds_since_the_reactants": "Zr104–Cl134 and F129–Al133 formed"}, {"state": "the path's start", "is": "a minimum", "energy_eV": -0.48, "lengths_Å": {"C139–Zr112": 2.47, "Al133–F126": 1.83, "Al133–C139": 2.13, "F126–Zr105": 2.1, "F126–Zr108": 3.5}, "other_bonds_since_the_reactants": "Zr99–F122, Zr104–F129, Zr108–F131 and Zr112–H141 formed, and O81–Zr108, O90–Zr108, Zr106–F124 and Zr112–F131 parted"}, {"state": "the saddle", "is": "a saddle", "energy_eV": -0.34, "lengths_Å": {"C139–Zr112": 2.33, "Al133–F126": 1.85, "Al133–C139": 2.38, "F126–Zr105": 2.09, "F126–Zr108": 3.29}, "angles_deg": {"Al133–C139–Zr112": 106, "C139–Al133–F126": 118, "Zr105–F126–Al133": 139, "Zr108–F126–Al133": 92}, "imaginary_wavenumber_per_cm": 46, "bonded_neighbours_Å": {"Zr105": "O110 1.98, O84 1.98, O92 2.19, F126 2.09, F117 2.10, F96 2.13, F102 2.38", "Zr108": "F131 1.98, F123 2.00, F129 2.05, F102 2.18, F96 2.43, O93 2.12, O111 2.16", "Zr112": "O109 2.00, O88 2.16, O86 2.18, F102 2.23, F118 2.23, F117 2.32, F121 2.32, C139 2.33", "F126": "Al133 1.85, Zr105 2.09", "Al133": "F126 1.85, F131 2.03, C135 1.94, C139 2.38, Cl134 2.11", "C139": "H140 1.09, H142 1.11, H141 1.11, Zr112 2.33, Al133 2.38"}, "bader_charges_e": {"Zr105": 2.75, "Zr108": 2.82, "Zr112": 2.67, "F126": -0.83, "Al133": 2.48, "C139": -0.66}, "gap_eV": {"r²SCAN+rVV10": 2.47, "HSE06-D3(BJ)": 3.4}, "dipole_e_Å": -0.1, "other_bonds_since_the_reactants": "Zr99–F122, Zr104–F129, Zr108–F131 and F131–Al133 formed, and O81–Zr108, O90–Zr108, Zr106–F124 and Zr112–F131 parted"}, {"state": "the path's end", "is": "a minimum", "energy_eV": -1.23, "lengths_Å": {"C139–Zr112": 2.21, "Al133–F126": 1.79, "Al133–C139": 4.14, "F126–Zr105": 2.12, "F126–Zr108": 3.44}, "bonded_neighbours_Å": {"Zr105": "O110 1.99, O84 1.99, O92 2.18, F96 2.04, F117 2.10, F126 2.12, F102 2.31", "Zr108": "F123 1.97, F129 1.97, F131 2.09, F102 2.16, F118 2.33, O93 2.12, O111 2.14", "Zr112": "O109 2.03, O86 2.11, O88 2.16, C139 2.21, F117 2.27, F102 2.31, F118 2.41, F121 2.47", "F126": "Al133 1.79, Zr105 2.12", "Al133": "F126 1.79, F131 1.82, C135 1.92, Cl134 2.09", "C139": "H140 1.09, H141 1.09, H142 1.10, Zr112 2.21"}, "bader_charges_e": {"Zr105": 2.76, "Zr108": 2.81, "Zr112": 2.56, "F126": -0.85, "Al133": 2.49, "C139": -0.46}, "gap_eV": {"r²SCAN+rVV10": 2.78, "HSE06-D3(BJ)": 3.76}, "dipole_e_Å": 0.26, "other_bonds_since_the_reactants": "Zr99–F122, Zr104–F129, Zr108–F118, Zr108–F131 and F131–Al133 formed, and O81–Zr108, O90–Zr108, F96–Zr108, Zr106–F124, Zr112–F131 and Zr114–F122 parted"}, {"state": "the surface after the step", "is": "a minimum", "lengths_Å": {"C139–Zr112": 2.2}, "stiff_vibrations_per_cm": [1413, 1415, 3002, 3081, 3123], "bonded_neighbours_Å": {"Zr105": "O110 1.97, O84 1.99, O92 2.22, F131 2.01, F117 2.07, F96 2.14, F102 2.36", "Zr108": "F129 1.90, F123 2.05, F102 2.21, F96 2.28, F131 2.39, O111 2.15, O93 2.22, O81 2.43, O90 2.52", "Zr112": "O109 2.02, O88 2.19, O86 2.25, F102 2.19, F118 2.24, F117 2.35, F121 2.39, C139 2.20", "C139": "H140 1.09, H142 1.09, H141 1.10, Zr112 2.20"}, "bader_charges_e": {"Zr105": 2.73, "Zr108": 2.78, "Zr112": 2.6, "C139": -0.47}, "gap_eV": {"r²SCAN+rVV10": 2.59, "HSE06-D3(BJ)": 3.52}, "band_edges_from_the_vacuum_eV": {"r²SCAN+rVV10": {"highest_filled": -7.41, "lowest_empty": -4.82}, "HSE06-D3(BJ)": {"highest_filled": -8.07, "lowest_empty": -4.55}}, "dipole_e_Å": 0.09, "other_bonds_since_the_reactants": "Zr105–F131 and Zr108–F131 formed, and Zr106–F124 and Zr112–F131 parted"}, {"state": "the leaving gas", "is": "a molecule of AlCH₃ClF", "lengths_Å": {"Al133–F126": 1.64}, "stiff_vibrations_per_cm": [1443, 1445, 3032, 3101, 3124], "bonded_neighbours_Å": {"F126": "Al133 1.64", "Al133": "F126 1.64, C135 1.92, Cl134 2.09"}, "bader_charges_e": {"F126": -0.89, "Al133": 2.44}, "homo_lumo_gap_eV": {"r²SCAN+rVV10": 6.9, "HSE06-D3(BJ)": 7.41}}]}, "structures": {"about": "Positions in Å of the reacting groups and the atoms that hold them, with the vacuum along +z. The minima and saddles are r²SCAN+rVV10's. The slab is periodic in its plane, so two bonded atoms may be printed a cell apart.", "the path's start": "O84 -1.06 6.67 12.74; O92 -3.17 7.41 13.91; F96 0.98 7.33 14.68; F102 -0.01 5.07 14.68; Zr105 -1.14 7.14 14.67; Zr108 2.10 5.32 15.31; O110 -1.63 9.00 15.13; Zr112 -1.44 3.44 15.08; F117 -2.33 5.53 15.32; F126 -0.77 6.75 16.70; F131 1.19 5.11 16.94; Al133 -1.42 5.64 18.01; Cl134 -0.08 5.83 19.63; C135 -3.25 6.14 18.34; H136 -3.52 5.74 19.33; H137 -3.39 7.22 18.39; H138 -3.99 5.76 17.64; C139 -1.29 3.57 17.54; H140 -2.02 3.62 18.37; H141 -1.64 2.58 17.17; H142 -0.31 3.35 17.97", "the saddle": "O84 -1.06 6.68 12.71; O92 -3.17 7.41 13.90; F96 0.99 7.31 14.53; F102 -0.01 5.06 14.63; Zr105 -1.13 7.15 14.64; Zr108 2.06 5.28 15.32; O110 -1.65 9.00 15.13; Zr112 -1.45 3.42 15.10; F117 -2.29 5.56 15.37; F126 -0.49 6.91 16.61; F131 0.97 5.05 16.96; Al133 -0.65 5.69 17.99; Cl134 0.64 5.89 19.65; C135 -2.47 6.16 18.49; H136 -2.76 5.63 19.40; H137 -2.50 7.23 18.73; H138 -3.25 5.98 17.75; C139 -1.37 3.49 17.43; H140 -2.32 3.68 17.94; H141 -1.36 2.39 17.26; H142 -0.54 3.51 18.16", "the path's end": "O84 -1.17 6.55 12.71; O92 -3.18 7.43 13.94; F96 0.78 7.63 14.01; F102 0.12 5.24 14.84; Zr105 -1.12 7.17 14.60; Zr108 2.10 4.98 15.66; O110 -1.60 9.06 15.00; Zr112 -1.40 3.50 15.04; F117 -2.22 5.59 15.44; F126 -0.38 7.18 16.59; F131 1.10 5.27 17.47; Al133 0.21 6.68 18.21; Cl134 1.67 8.04 18.83; C135 -1.28 6.08 19.27; H136 -1.00 5.27 19.95; H137 -1.65 6.90 19.89; H138 -2.11 5.72 18.66; C139 -1.43 3.01 17.20; H140 -2.42 2.94 17.63; H141 -0.90 2.06 17.36; H142 -0.86 3.78 17.73"}, "notes_on_the_results": {"doubts": ["The path's start lies 0.98 eV above the adsorbed complex. No path up to it was converged, so a higher saddle may lie there.", "At the path's start F131 has already moved 2.6 Å, from the reacting atom to Zr108, and F129 has moved 1.6 Å and bonded to a new metal atom. That move's saddle wasn't sought, and may be the higher one.", "In the adsorbed complex, from which the barrier counts, the gas is bonded to Zr104 and F129 and not to the reacting site. In r²SCAN+rVV10 0.98 eV of that value is its move from there to the path's start."]}, "run_times": ["search for a molecule's low forms with the learned potential OrbMol-v2, 2 runs (7 to 10 atoms): 16 to 21 s each on 8 vCPUs (AMD EPYC).", "search for the step's paths with the learned potential PET-MAD and D3(BJ) (142 atoms): 10,153 s on 16 vCPUs (AMD EPYC).", "r²SCAN+rVV10 relaxation, with the learned potential PET-MAD choosing the steps, 14 runs (132 to 142 atoms): 41 to 455 s each on 16 vCPUs (AMD EPYC, AMD EPYC 9755, Intel Xeon).", "r²SCAN+rVV10 single point, with a search for lower electronic states, 25 runs (132 to 142 atoms): 85 to 326 s each on 16 vCPUs (AMD EPYC, AMD EPYC 9755, Intel Xeon).", "r²SCAN+rVV10 relaxation of a molecule in the DFT code, with the learned potential PET-MAD choosing the steps, 3 runs (7 to 10 atoms): 19 to 37 s each on 8 vCPUs (AMD EPYC).", "r²SCAN+rVV10 single point of a molecule in the DFT code, with a search for lower electronic states, 5 runs (7 to 10 atoms): 25 to 54 s each on 8 vCPUs (AMD EPYC).", "r²SCAN+rVV10 search for saddles and their ends in the DFT code, with the learned potential PET-MAD choosing the steps, 2 runs (142 atoms): 650 to 8,300 s each on 16 vCPUs (AMD EPYC, Intel Xeon 6975P-C).", "rev-vdW-DF2 single point of a molecule in the DFT code, with a search for lower electronic states, 4 runs (7 to 10 atoms): 18 to 37 s each on 8 vCPUs (AMD EPYC).", "RPBE single point of a molecule in the DFT code, with a search for lower electronic states, 4 runs (7 to 10 atoms): 11 to 24 s each on 8 vCPUs (AMD EPYC).", "HSE06-D3(BJ) single point of a molecule in the DFT code, with a search for lower electronic states, 4 runs (7 to 10 atoms): 32 to 42 s each on 8 vCPUs (AMD EPYC).", "ωB97M-V single point of a molecule in the DFT code, with a search for lower electronic states, 2 runs (7 to 10 atoms): 50 to 90 s each on 8 vCPUs (AMD EPYC).", "rev-vdW-DF2 single point, with a search for lower electronic states, 3 runs (132 to 135 atoms): 43 to 62 s each on 16 vCPUs (AMD EPYC).", "RPBE single point, with a search for lower electronic states, 3 runs (132 to 135 atoms): 34 to 52 s each on 16 vCPUs (AMD EPYC).", "HSE06-D3(BJ) single point, with a search for lower electronic states, 3 runs (132 to 135 atoms): 19 to 31 s each on one H200.", "ωB97M-V single point, with a search for lower electronic states, 3 runs (132 to 135 atoms): 42 to 62 s each on one H200.", "rev-vdW-DF2 single points on 6 structures in the DFT code, with a search for lower electronic states (142 atoms): 567 s on 16 vCPUs (AMD EPYC).", "RPBE single points on 6 structures in the DFT code, with a search for lower electronic states (142 atoms): 454 s on 16 vCPUs (AMD EPYC).", "HSE06-D3(BJ) single points on 6 structures in the DFT code, with a search for lower electronic states (142 atoms): 139 s on one H100.", "ωB97M-V single points on 6 structures in the DFT code, with a search for lower electronic states (142 atoms): 310 s on one H100.", "r²SCAN+rVV10 force constants by finite differences in the DFT code, 10 runs (132 to 142 atoms): 341 to 1,528 s each on 16 vCPUs (AMD EPYC).", "r²SCAN+rVV10 force constants by finite differences in the DFT code, 2 runs (7 to 10 atoms): 241 to 324 s each on 8 vCPUs (AMD EPYC).", "search for bound states with the learned potential PET-MAD and D3(BJ), 2 runs (142 atoms): 307 to 528 s each on 16 vCPUs (AMD EPYC).", "rev-vdW-DF2 single points on 3 structures in the DFT code, with a search for lower electronic states (142 atoms): 279 s on 16 vCPUs (AMD EPYC).", "RPBE single points on 3 structures in the DFT code, with a search for lower electronic states (142 atoms): 164 s on 16 vCPUs (AMD EPYC).", "HSE06-D3(BJ) single points on 3 structures in the DFT code, with a search for lower electronic states (142 atoms): 65 s on one H100.", "ωB97M-V single points on 3 structures in the DFT code, with a search for lower electronic states (142 atoms): 148 s on one H100.", "search for low forms with the learned potential PET-MAD and D3(BJ) (135 atoms): 1,459 s on 16 vCPUs (AMD EPYC).", "r²SCAN+rVV10 relaxation of a molecule in the DFT code, with the learned potential OrbMol-v2 choosing the steps, 2 runs (7 to 10 atoms): 19 to 20 s each on 16 vCPUs (AMD EPYC).", "a run of the DFT code that needed more memory, 2 runs (7 to 10 atoms): 33 to 47 s each on 8 vCPUs (AMD EPYC).", "ωB97M-V single point of a molecule in the DFT code, with a search for lower electronic states, 2 runs (7 to 10 atoms): 16 to 17 s each on one H200."]}